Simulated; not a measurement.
{"formula": "Y6MoO12", "space_group": "R-3", "property": "band gap's change with temperature", "method": {"name": "the non-adiabatic theory of Allen, Heine and Cardona, with r²SCAN's electrons and harmonic phonons from displaced atoms in a supercell, and a learned potential's thermal expansion", "program": "VASP 6.6.1, with our DFT code for the Born charges, the electronic permittivity and the expansion's effect on the gap; UPET 0.3.1 for the learned potentials; phonopy 4.13.0 to test the phonons; and our own scripts for the force constants, the longest polar waves, Fröhlich's estimate and the expansion", "known_error": "In our tests on tetrahedral group IV, III–V and II–VI semiconductors, 12 slopes near 300 K were typically 12% off measurement, mostly too gentle, and 15 zero-point shifts 40% off (most against the values in Miglio et al., arXiv:2011.12765), mostly too large in size, but other crystals may err far more: in LiH the method missed nearly all of the gap's measured fall from 0 to 300 K."}, "notes": ["Each shift, and each change of the cell, is from the static crystal, whose atoms are at rest. A band edge's shift is positive upward in energy. The edges' wave vectors are the ground state's, and a real or warm crystal may order its valleys otherwise. Excitons, spin–orbit coupling and the phonons' anharmonicity are left out.", "The thermal expansion is by the quasi-harmonic approximation to first order, in the learned potential PET-OMAD, on a structure that the potential relaxed and DFT didn't. Its strains are put on the cell that is given, and DFT gives their effect on the gap.", "Such potentials' expansions are typically 10 to 20% off measurement, and sometimes far more, and they often err on which axis expands more.", "The phonons were calculated in one supercell, of 57 atoms and with one wave vector for its electrons, and interpolated to a mesh of 12×12×12, with a correction for longer polar waves.", "A broadening of the levels by 20 meV leaves the polar phonons' part of the slope unsure by about 20%, and usually too steep.", "Fröhlich's binding, αħω, is what the field of the polar phonons alone would give a carrier at its band edge, and is only for comparison. Its mass is the square of the mean of √m over directions and over the edge's bands, a polar phonon's energy from the edge.", "A band edge's k is in the reciprocal vectors of the cell that is given.", "The gap at 300 K is the ground state's gap plus the shift, so it has that gap's error.", "The remaining notes are on the crystal's structure and ground state.", "The gap in r²SCAN is typically 20 to 30% too narrow, by our tests."], "caution": "Some of these results are doubtful; see the notes after them.", "values": {"slope_at_300_K_meV_per_K": -0.96, "zero_point_shift_meV": -850, "shift_at_300_K_meV": -1025, "change_from_0_to_300_K_meV": -175, "band_gap_at_300_K_in_r²SCAN_eV": 1.61, "by_vibrations_at_a_fixed_lattice": {"slope_at_300_K_meV_per_K": -1.01, "zero_point_shift_meV": -862, "shift_at_300_K_meV": -1045}, "by_thermal_expansion": {"slope_at_300_K_meV_per_K": 0.04, "zero_point_shift_meV": 12, "shift_at_300_K_meV": 20}, "valence_edge_at_a_fixed_lattice": {"at": "a point near k = (0.44, −0.42, 0.19)", "slope_at_300_K_meV_per_K": 0.6, "zero_point_shift_meV": 346, "shift_at_300_K_meV": 455}, "conduction_edge_at_a_fixed_lattice": {"at": "the zone-boundary point k = (0.5, 0.5, 0)", "slope_at_300_K_meV_per_K": -0.4, "zero_point_shift_meV": -516, "shift_at_300_K_meV": -590}, "frohlich_coupling": {"hole": 5.0, "electron": 8.3}, "frohlich_binding_meV": {"hole": 346, "electron": 573}, "frohlich_mass_m_e": {"hole": 3.5, "electron": 9.6}, "mean_electronic_permittivity": 4.5, "mean_static_permittivity": 26.7, "mean_polar_phonon_meV": 69, "mean_phonon_meV": 42, "rms_displacement_along_one_axis_pm": {"O": {"0 K": 5.6, "300 K": 8.1}, "Y": {"0 K": 3.6, "300 K": 6.9}, "Mo": {"0 K": 3.1, "300 K": 6.0}}, "volume_change_in_a_learned_potential_percent": {"0 K": 0.73, "300 K": 1.24}, "axes_change_at_300_K_in_a_learned_potential_percent": {"a": 0.5, "c": 0.23}}, "structure": {"cell": {"a": 9.75, "c": 9.326}, "sites": [["Y", "18f", 0.0424, 0.2551, 0.6439], ["Mo", "3a", 0, 0, 0], ["O", "18f", 0.032, 0.2235, 0.4003], ["O", "18f", 0.038, 0.1828, 0.8879]], "relaxed_in": "r²SCAN", "starting_structure": "a calculated one from the Materials Cloud three-dimensional crystals database, as copied in the data set Massive Atomic Diversity"}, "ground_state": {"method": "r²SCAN", "program": "our DFT code", "energy_above_hull_meV_per_atom": 0, "band_gap_eV": 2.63, "magnetic_order": "none"}, "notes_on_the_results": {"notes": ["A second learned potential, PET-MAD, gives its own expansion, likewise of a structure that it relaxed, which moves the gap by +13 meV at 0 K and +22 meV at 300 K, with a slope of +0.049 meV/K.", "Halving that mesh moves the shifts at 0 and 300 K by 1 and 1 meV, and the slope by 0.01 meV/K.", "An electron couples so strongly that it may well trap itself, which this theory leaves out.", "The valence edge's shift was taken 0.08 Å⁻¹ from it, at the nearest point that the sums' meshes hold, which makes it less sure.", "In VASP's runs for the vibrations, the gap between the wave vectors of the ground state's edges is 2.62 eV before any shift."]}, "run_times": {"this_property": ["Our DFT code, r²SCAN single point, 8 runs (19 atoms): from 12 s (81 k-points) to 20 s (160 k-points) on 4 vCPUs (AMD EPYC), summing to 2.4 min.", "Our DFT code, r²SCAN DFPT permittivity and Born charges with their ground state (19 atoms, 81 k-points, further k-points of its own for the field's response): 16 s on 16 vCPUs (AMD EPYC).", "The learned potential PET-OMAD, relaxation, and quasi-harmonic phonons in supercells (19-atom unit cell): 3.7 min on 4 vCPUs (AMD EPYC).", "Our DFT code, r²SCAN single point with band energies, 7 runs (19 atoms, 54 k-points, bands at 42 k-points): 6 to 8 s each on 16 vCPUs (AMD EPYC), summing to 53 s.", "Our DFT code, r²SCAN single point with band energies (19 atoms, 54 k-points, bands at 15 k-points): 10 s on 4 vCPUs (AMD EPYC).", "The learned potential PET-MAD, relaxation, and quasi-harmonic phonons in supercells (19-atom unit cell): 4.7 min on 4 vCPUs (AMD EPYC)."]}}